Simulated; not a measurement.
{"fragment": "SiF(CH3)3", "formula": "SiC3H9F", "face": "Pt(111)", "about": "Part of a network of reactions for the thermal atomic layer deposition of Pt on itself. The slab was cut from the crystal at rev-vdW-DF2's lattice (a = 3.954 Å), and is 6.8 Å thick, with its lowest 50% of atoms held. In rev-vdW-DF2's tests of this slab with Cl, CO and an adatom, a finer k-mesh than the energies' moved an energy of adsorption by up to 0.02 eV (1.5%), a wider cell (where the site was the same) by 0.03 eV (1.7%), and more held layers by 0.04 eV (2.7%), where the percentages are of those energies' mean size.", "method": "Plane-wave PAW DFT. rev-vdW-DF2 made the structures and vibrations, from starts that learned potentials proposed, and r²SCAN+rVV10, optB88-vdW and RPBE are single points on those structures. optB88-vdW is close kin to rev-vdW-DF2, so their agreement shows little, and RPBE has no dispersion, so it binds large fragments too weakly. A star marks what is adsorbed. Each fragment is alone in its cell on a clean face, where a film that grows is crowded and rough. Energies are electronic, with no zero-point energy unless they say so. The slab is Pt76, with its lowest 38 atoms held, in a cell of 1.29 nm² by 25 Å, with a dipole correction. Its k-mesh is 2×2 shifted for structures and 3×3 shifted for energies, which are extrapolated from a Gaussian smearing of 0.2 eV. Each energy had a search for lower electronic states. rev-vdW-DF2's also tested for a magnet, and the other methods have spin only where it found one. Free molecules and solids were relaxed in rev-vdW-DF2 too, in cells and meshes of their own, and each method has one cutoff for them and the slab. Atoms count as bonded within 1.22 times the sum of their covalent radii plus 0.1 Å, and hollows of different stacking aren't told apart. Wavenumbers are with the slab held still, so by the reduced mass the stretch of a bond to one of its atoms is too low, by up to about half where that atom is much the lighter.", "search": "The learned potential PET-MAD relaxed 112 starts, which were made by bringing the free molecule down onto the face, so a form that lies behind a barrier isn't among them. It then tried 96 changes to the lowest. Another learned potential relaxed 144 more starts. DFT relaxed 5 of the proposed structures.", "known_errors": ["Against 9 binding energies of H, O and small molecules on Ru, Rh and Ir, derived from measurements, the mean absolute error was 0.33 eV (29% of the mean size) in rev-vdW-DF2, 0.49 (43%) in r²SCAN+rVV10, 0.33 (29%) in optB88-vdW and 0.29 (25%) in RPBE. In rev-vdW-DF2, all of them were too strong. RPBE's error is mostly that of NH₃ and two alkanes, which it binds too weakly or not at all. In rev-vdW-DF2, 7 differences between them of over 0.2 eV (0.61 on average) were 25% off, and 100% had the right sign. So rev-vdW-DF2 missed our pass mark (0.2 eV and 25%, with differences under 50% off and 85% right in sign). Trends between faces are barely tested. No measured case had a halogen, a precursor or a large ligand, or was on Mo or a compound.", "A random 75 early fragments were searched again, about three times as hard and from another seed. In rev-vdW-DF2 that found a state over 0.1 eV lower (3% of a mean formation energy) in 6 of them, by at most 0.8 eV. The larger ones among them had had about 50 to 65 starts on PET-MAD, where later ones have 112."], "adsorption_energy_eV": {"reaction": "SiF(CH3)3(g) → SiF(CH3)3*", "rev-vdW-DF2": -0.47, "r²SCAN+rVV10": -0.61, "optB88-vdW": -0.59, "RPBE": 0.31, "range": "0.92 eV, 186% of their mean size (0.14 eV without RPBE)", "signs": "differ, but only by RPBE's"}, "formation_energy_eV": {"reaction": "3 CH4(g) + SiH4(g) + HF(g) → SiF(CH3)3* + 4 H2(g)", "rev-vdW-DF2": -1.18, "r²SCAN+rVV10": -1.35, "optB88-vdW": -1.36, "RPBE": 0.05, "range": "1.41 eV, 143% of their mean size (0.18 eV without RPBE)", "signs": "differ, but only by RPBE's"}, "desorption": {"about": "Whole, by detailed balance with an ideal gas, assuming that every collision sticks with no barrier, on 15 sites a nm². It may react sooner. The adsorbate's atoms vibrate harmonically on a rigid slab, with imaginary modes and those under 50 cm⁻¹ raised to that, which understates the entropy of what is loosely bound.", "°C": [200, 300, 400], "rev-vdW-DF2_zero_point_change_on_adsorbing_eV": -0.04, "free_energy_of_adsorption_at_10_Pa_eV": {"rev-vdW-DF2": [0.62, 0.85, 1.07], "r²SCAN+rVV10": [0.49, 0.71, 0.93], "optB88-vdW": [0.51, 0.73, 0.95]}, "log10_rate_constant_per_s": {"rev-vdW-DF2": [10.6, 11.3, 11.9], "r²SCAN+rVV10": [9.1, 10.2, 10.8], "optB88-vdW": [9.3, 10.3, 11.0], "range": [1.5, 1.1, 1.1]}, "unbound_at_this_structure_or_too_weakly_bound_for_a_rate_in": ["RPBE"]}, "in_rev-vdW-DF2": {"bonded": "no bond to the slab", "bonds_to_the_slab_Å": "none, and the nearest contact is 2.41 Å", "own_bonds_Å": {"C1–Si5": 1.87, "Si5–C6": 1.87, "Si5–C10": 1.87, "Si5–F14": 1.62}, "bader_charge_e": 0.02, "bader_charges_e": {"C1": -0.73, "Si5": 2.93, "C6": -0.73, "C10": -0.73, "F14": -0.86}, "work_function_eV": {"clean": 5.95, "with_it": 6.12}, "largest_move_of_a_slab_atom_Å": 0.01, "wavenumbers_cm-1": "19 27 37 48 55 60 140 160 161 185 186 218 269 270 597 658 663 664 731 732 750 833 833 880 1219 1219 1224 1350 1360 1360 1385 1385 1402 2785 2785 2791 2972 2973 2976 3024 3024 3025", "poses_and_their_eV_above_it_on_the_structures_mesh": [["no bond to the slab", 0.0], ["no bond to the slab", 0.03]], "structure_Å": "C1 0.00 0.00 3.52; H2 -0.02 -0.01 2.41; H3 -0.45 -0.94 3.86; H4 -0.64 0.84 3.85; Si5 1.77 0.19 4.09; C6 2.81 -1.25 3.52; H7 3.86 -1.17 3.86; H8 2.83 -1.27 2.41; H9 2.41 -2.22 3.85; C10 2.49 1.81 3.52; H11 3.53 1.94 3.85; H12 1.90 2.67 3.86; H13 2.50 1.83 2.40; F14 1.77 0.19 5.71"}, "run_times": ["a search for a fragment's poses with the learned potential PET-MAD (90 atoms): 754 s on 16 vCPUs (Intel Xeon).", "relaxations with a learned potential, and not DFT (90 atoms): 25 s on one shared H100.", "rev-vdW-DF2 relaxation of a slab, 6 runs (76 to 90 atoms): 85 to 1,016 s each on 16 vCPUs (Intel Xeon).", "rev-vdW-DF2 single point on a slab, with a search for lower electronic states, 3 runs (76 to 90 atoms): 26 to 482 s each on 16 vCPUs (AMD EPYC).", "r²SCAN+rVV10 single point on a slab, with a search for lower electronic states, 2 runs (76 to 90 atoms): 201 to 361 s each on 16 vCPUs (AMD EPYC, Intel Xeon).", "optB88-vdW single point on a slab, with a search for lower electronic states, 2 runs (76 to 90 atoms): 106 to 374 s each on 16 vCPUs (AMD EPYC, Intel Xeon).", "RPBE single point on a slab, with a search for lower electronic states, 2 runs (76 to 90 atoms): 59 to 88 s each on 16 vCPUs (AMD EPYC, Intel Xeon).", "rev-vdW-DF2 force constants of an adsorbate by finite differences in the DFT code, 3 runs (90 atoms): 822 to 1,735 s each on 16 vCPUs (AMD EPYC, Intel Xeon)."]}